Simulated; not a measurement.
{"formula": "Bi2CuSbSe5", "space_group": "Cmc2_1", "property": "Bader charges", "method": {"name": "r²SCAN+rVV10, with Bader's analysis of the density", "program": "our DFT code", "known_error": "In our tests on over 100 crystals, our DFT code's and VASP's mean charges of an element differed by 0.01 e in the median, and by about 0.3 e at most, in perchlorates, where our DFT code's match a calculation with all the electrons."}, "notes": ["Sites are numbered by element in the order of the structure's list, and are given only where an element's atoms differ by 0.05 e or more.", "A Bader charge is not an oxidation state: in a salt it's usually smaller, and in an alloy it also counts how the atoms share the space.", "Our own script averages the atoms' charges, and gives any maximum of the density on a bond between two like atoms of a non-metal or metalloid to those atoms.", "The values leave out spin–orbit coupling.", "The remaining notes are on the crystal's structure and ground state.", "The ground state's band edges weren't searched for again with spin–orbit coupling, so its gap with that may be too wide. The ground state's two gaps alone don't show whether spin–orbit coupling has inverted the bands.", "r²SCAN+rVV10 puts Cu's and Ag's filled d levels too high, so such a compound's gap is typically 0.6 to 1.1 eV too narrow, and can close.", "With spin–orbit coupling a gap in r²SCAN+rVV10 is usually too narrow, unless the bands are inverted, so it needn't be nearer the real one than the gap without."], "structure": {"cell": {"a": 4.045, "b": 17.986, "c": 12.804}, "sites": [["Bi", "4a", 0, 0.0877, 0], ["Bi", "4a", 0, 0.1144, 0.3955], ["Cu", "4a", 0, 0.4275, 0.2007], ["Sb", "4a", 0, 0.2262, 0.6425], ["Se", "4a", 0, 0.049, 0.5994], ["Se", "4a", 0, 0.2871, 0.9619], ["Se", "4a", 0, 0.3008, 0.2754], ["Se", "4a", 0, 0.3734, 0.658], ["Se", "4a", 0, 0.4882, 0.3681]], "relaxed_in": "r²SCAN+rVV10", "starting_structure": "a calculated one from the Alexandria database"}, "values": {"mean_charges_e": {"Bi": 1.08, "Cu": 0.43, "Sb": 0.97, "Se": -0.71}, "charges_of_unlike_sites_e": {"Se1": -0.66, "Se2": -0.74, "Se3": -0.65, "Se4": -0.73, "Se5": -0.78}, "mean_basin_volumes_Å3": {"Bi": 25.4, "Cu": 14.7, "Sb": 22.3, "Se": 29.0}}, "ground_state": {"method": "r²SCAN+rVV10", "program": "our DFT code", "energy_above_hull_meV_per_atom": 47, "magnetic_order": "none"}, "run_times": {"this_property": ["Our DFT code, r²SCAN+rVV10 single point with Bader charges (18 atoms, 120 k-points): 32 s on 16 vCPUs (AMD EPYC)."]}}